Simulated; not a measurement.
{"material": "amorphous Zn₇₄Hf₂₆ oxide", "family": "amorphous oxide semiconductors", "design": {"base": "Zn", "second": "Hf", "second_percent": 26, "third": null, "third_percent": 0, "fourth": null, "fourth_percent": 0}, "nominal_atomic_percent": {"Hf": 11.5, "O": 55.75, "Zn": 32.74}, "method": "One cell of this glass, which learned potentials quenched from the melt and DFT then relaxed. One cell's values scatter about the glass's. Springs kept the hot anions from pairing. So fast a quench leaves more disorder than a real glass has, and the composition may really crystallise or unmix. VASP then calculated the cells in r²SCAN+rVV10 at one k-point, without spin. A cell counts as relaxed if no force is over 0.15 eV/Å. A learned potential proposes how the ions follow a strain or a field, and directions in which it slides are pinned. That can leave one cell's modulus a fifth too high. The moduli are Voigt's averages, an upper bound. Neighbours are counted within 1.32 times the cation's usual distance to its three nearest anions, and their means are over the cations. The mean bond length averages each kind of bond's median. The formation energy is from the elements' crystals and molecules, whose runs had their own cutoff and k-meshes, with no correction. The electrons' responses are plain r²SCAN's. The spectrum is of independent electrons on a finer mesh, with the empty bands raised by HSE06's shift. Tauc's line is fitted where α is 30,000 to 200,000 per cm, and no gap is given where it ends well below the cells' lowest transitions. The index is at 633 nm, from ε∞ in a finite field, with that spectrum's dispersion.", "check_against_measurements": {"summary": "Against measurements on dense films and bulk glasses of oxides and oxynitrides, this method's mean error, and its root-mean-square error in a change, were: density 1% low and 5% (45 cases); Young's modulus 18% low and 21% (29 cases); index 1% high and 3% (34 cases); dielectric constant κ 3% low and 37% (76 cases); Tauc gap 13% low and 23% (31 cases, and 1 with no value). Over amorphous materials of all sorts, they were 1% high and 2% for 50 bond lengths, and 1% high and 13% for 53 coordination numbers. No formation energy or thermal conductivity was compared.", "properties": {"density": {"bar": "met", "least_change_taken_as_resolved": "12%"}, "Young's modulus": {"bar": "missed, with an error in a change of 21% (23% among films), against a bar of 11% and 64% for predicting no change", "least_change_taken_as_resolved": "26%"}, "refractive index": {"bar": "missed, with an error in a change of 4.1% among films, against a bar of 3.5% and 19% for predicting no change", "least_change_taken_as_resolved": "7%"}, "dielectric constant κ": {"bar": "missed, with an error in a change of 37% (45% among films), against a bar of 15% and 90% for predicting no change", "least_change_taken_as_resolved": "57%"}, "mean bond length": {"bar": "missed, with an error in a change of 2.7% among films, against a bar of 2% and 22% for predicting no change", "least_change_taken_as_resolved": "4%"}, "mean coordination number": {"bar": "missed, with an error in a change of 13% (15% among films), against a bar of 10% and 69% for predicting no change", "least_change_taken_as_resolved": "17%"}}}, "atoms_in_the_cell": {"Hf": 12, "O": 57, "Zn": 33}, "density_g_per_cm3": 6.87, "youngs_modulus_gpa": 109.605, "mean_coordination": 4.667, "mean_bond_length_angstrom": 2.033, "formation_energy_ev_per_atom": -2.284, "bulk_modulus_gpa": 122.797, "shear_modulus_gpa": 40.557, "failures": [], "structure_from_the_learned_potential": {"cubic_cell_side_angstrom": 10.828, "positions_angstrom": {"Hf": [[10.803, 5.88, 8.024], [3.011, 2.889, 0.82], [9.316, 0.33, 1.579], [8.655, 2.651, 4.566], [7.893, 5.685, 2.171], [3.766, 0.173, 9.209], [7.544, 8.874, 7.399], [5.023, 5.534, 0.513], [5.155, 3.046, 8.667], [5.18, 6.599, 7.808], [1.305, 8.977, 3.238], [8.291, 3.034, 0.076]], "O": [[7.779, 3.913, 6.083], [7.485, 1.409, 1.068], [6.141, 6.78, 1.821], [2.443, 9.357, 9.47], [2.729, 10.395, 2.88], [3.564, 6.933, 9.005], [6.717, 1.785, 4.054], [0.836, 10.333, 4.913], [2.068, 2.617, 2.665], [2.143, 1.863, 5.591], [8.77, 1.227, 6.154], [6.157, 9.441, 2.853], [3.457, 4.772, 1.73], [9.293, 2.488, 9.251], [9.038, 5.303, 8.648], [5.544, 2.122, 6.702], [0.487, 5.209, 2.327], [2.67, 0.944, 10.795], [5.53, 1.106, 9.206], [10.005, 2.151, 1.175], [0.795, 7.637, 7.327], [0.581, 0.837, 8.238], [3.365, 10.529, 7.152], [4.894, 10.031, 0.006], [8.211, 4.116, 3.321], [9.171, 0.939, 3.485], [6.882, 6.997, 6.706], [10.473, 10.149, 0.073], [1.291, 7.957, 1.42], [0.842, 4.126, 7.65], [3.092, 7.616, 3.416], [1.384, 3.473, 10.678], [5.028, 4.673, 7.394], [4.304, 3.867, 10.32], [6.378, 9.805, 5.756], [3.241, 2.088, 8.454], [0.771, 7.472, 4.423], [9.983, 5.919, 5.996], [5.637, 8.786, 8.264], [10.571, 3.294, 4.475], [8.643, 7.245, 0.891], [4.982, 4.199, 4.11], [3.887, 7.282, 0.751], [8.034, 10.552, 8.52], [8.871, 9.044, 5.753], [2.031, 4.992, 4.899], [4.673, 1.775, 1.83], [10.244, 9.542, 2.618], [7.952, 9.87, 0.484], [8.79, 7.935, 8.681], [6.106, 6.401, 9.754], [3.871, 7.558, 6.41], [7.959, 6.862, 3.877], [9.07, 4.76, 0.645], [6.536, 4.308, 1.258], [0.642, 6.372, 9.907], [6.927, 3.491, 9.411]], "Zn": [[3.744, 1.657, 6.498], [2.49, 8.17, 7.859], [7.282, 8.598, 4.368], [8.3, 3.692, 7.954], [2.654, 6.781, 5.143], [8.133, 6.46, 9.864], [6.24, 0.591, 2.573], [1.256, 2.707, 8.886], [2.055, 1.072, 3.844], [0.169, 3.216, 2.488], [10.4, 7.899, 5.857], [4.667, 9.324, 6.412], [0.12, 5.501, 4.278], [3.819, 0.007, 1.417], [2.139, 7.511, 10.455], [9.155, 9.431, 9.749], [9.718, 10.612, 4.923], [1.093, 10.747, 9.928], [4.667, 8.07, 2.5], [1.417, 0.205, 6.614], [9.409, 1.036, 8.006], [7.141, 8.466, 1.42], [10.268, 8.181, 1.09], [3.161, 4.051, 3.673], [0.183, 4.983, 0.332], [2.185, 6.276, 2.168], [8.087, 5.863, 5.606], [1.143, 3.517, 5.872], [4.798, 8.251, 10.082], [6.735, 0.166, 10.302], [6.767, 0.875, 5.858], [5.869, 3.178, 2.767], [5.812, 3.856, 5.726]]}}, "structure_relaxed_by_dft": {"cubic_cell_side_angstrom": 10.8, "positions_angstrom": {"Hf": [[10.757, 5.894, 8.006], [3.011, 2.873, 0.821], [9.3, 0.307, 1.56], [8.63, 2.635, 4.557], [7.885, 5.667, 2.158], [3.769, 0.174, 9.164], [7.512, 8.853, 7.379], [4.996, 5.528, 0.51], [5.14, 3.047, 8.645], [5.151, 6.581, 7.786], [1.308, 8.958, 3.241], [8.265, 3.029, 0.089]], "O": [[7.762, 3.894, 6.06], [7.457, 1.394, 1.053], [6.126, 6.744, 1.843], [2.458, 9.334, 9.457], [2.732, 10.371, 2.877], [3.556, 6.873, 9.009], [6.691, 1.774, 4.037], [0.836, 10.307, 4.892], [2.062, 2.622, 2.658], [2.13, 1.87, 5.569], [8.74, 1.222, 6.143], [6.155, 9.408, 2.855], [3.44, 4.777, 1.724], [9.268, 2.466, 9.235], [9.019, 5.262, 8.651], [5.527, 2.121, 6.678], [0.466, 5.209, 2.322], [2.663, 0.942, 10.761], [5.525, 1.111, 9.16], [9.975, 2.134, 1.166], [0.806, 7.632, 7.286], [0.572, 0.823, 8.209], [3.351, 10.508, 7.117], [4.903, 10.022, 10.795], [8.167, 4.078, 3.291], [9.14, 0.928, 3.465], [6.856, 6.981, 6.69], [10.461, 10.096, 0.075], [1.303, 7.93, 1.427], [0.835, 4.14, 7.645], [3.081, 7.611, 3.442], [1.375, 3.461, 10.66], [5.007, 4.658, 7.362], [4.294, 3.856, 10.303], [6.361, 9.77, 5.74], [3.221, 2.083, 8.432], [0.745, 7.442, 4.401], [9.953, 5.901, 5.997], [5.605, 8.772, 8.246], [10.537, 3.291, 4.458], [8.621, 7.219, 0.874], [4.982, 4.219, 4.08], [3.906, 7.296, 0.768], [7.996, 10.51, 8.513], [8.832, 9.03, 5.738], [2.022, 4.982, 4.883], [4.654, 1.779, 1.809], [10.219, 9.509, 2.612], [7.942, 9.827, 0.481], [8.81, 7.889, 8.61], [6.087, 6.41, 9.727], [3.849, 7.539, 6.406], [7.975, 6.84, 3.861], [9.066, 4.741, 0.659], [6.53, 4.299, 1.222], [0.629, 6.396, 9.882], [6.91, 3.491, 9.383]], "Zn": [[3.726, 1.672, 6.48], [2.49, 8.147, 7.868], [7.285, 8.578, 4.35], [8.28, 3.667, 7.925], [2.6, 6.776, 5.17], [8.107, 6.442, 9.831], [6.221, 0.589, 2.544], [1.233, 2.703, 8.871], [2.019, 1.074, 3.827], [0.165, 3.219, 2.463], [10.356, 7.887, 5.834], [4.643, 9.303, 6.372], [0.095, 5.482, 4.267], [3.804, 10.783, 1.398], [2.157, 7.5, 10.452], [9.146, 9.376, 9.711], [9.686, 10.588, 4.91], [1.096, 10.728, 9.906], [4.668, 8.037, 2.534], [1.419, 0.203, 6.594], [9.377, 1.019, 7.991], [7.123, 8.429, 1.416], [10.255, 8.133, 1.085], [3.158, 4.034, 3.672], [0.189, 4.982, 0.316], [2.172, 6.255, 2.205], [8.056, 5.844, 5.596], [1.13, 3.523, 5.868], [4.816, 8.234, 10.068], [6.739, 0.169, 10.257], [6.74, 0.867, 5.835], [5.873, 3.173, 2.75], [5.794, 3.85, 5.696]]}}, "run_times": ["melt and quench on the learned potential PET-MAD-S 1.6 (with VASP's single points, to correct its pressure), 5 runs (97 to 102 atoms): 2,890 to 4,376 s each on 16 vCPUs (AMD EPYC).", "r²SCAN+rVV10 relaxation in VASP, 6 runs (97 to 102 atoms): 950 to 2,211 s each on 16 vCPUs (AMD EPYC).", "r²SCAN response to a field in VASP, 4 runs (97 to 102 atoms): 1,225 to 3,818 s each on 16 vCPUs (AMD EPYC, Intel Xeon).", "r²SCAN+rVV10 force constants in VASP, 4 runs (97 to 102 atoms): 1,666 to 2,183 s each on 16 vCPUs (AMD EPYC, Intel Xeon).", "r²SCAN+rVV10 elastic constants in VASP, 6 runs (97 to 102 atoms): 1,954 to 3,204 s each on 16 vCPUs (AMD EPYC, Intel Xeon).", "HSE06 levels in VASP, 4 runs (97 to 102 atoms): 192 to 590 s each on 16 vCPUs (AMD EPYC, Intel Xeon).", "r²SCAN optical spectrum in VASP, 4 runs (97 to 102 atoms): 2,337 to 7,327 s each on 16 vCPUs (AMD EPYC).", "melt and quench on the learned potential PET-MAD-S 1.6 (99 atoms): 2,314 s on 16 vCPUs (AMD EPYC)."]}